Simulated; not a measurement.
{"formula": "KCaZnBr5", "space_group": "C2/c", "property": "orbital make-up of the electronic states", "method": {"name": "r²SCAN+rVV10, with Löwdin's projections of the states", "program": "our DFT code", "known_error": "In our tests on 61 crystals, our DFT code and VASP agreed within 0.05 eV on a centre and 1 point on a share nine times in ten, but another choice of orbitals often changes a share by 10 to 60% of itself, and typically moves a centre by 0.1 eV, or by 0.3 for an early metal's d and 0.7 for a metal's p."}, "notes": ["Our DFT code projects the states on free atoms' orbitals, made orthogonal by Löwdin's method, and our own script averages over energy, so counts and shares are approximate.", "A shell's centre is the mean energy of the middle 80% of its filled states, over all its element's atoms, and its marks are the means around their 10% and 90% points. Its count includes its share of the bonds, so a formally empty shell has one too.", "In our tests against measurement (in arXiv:1505.05245 and arXiv:2007.11150), r²SCAN put the d states of Zn and Cd 1.6 to 3.2 eV too high.", "Energies are from the valence-band top, and states are counted down to −17 eV. A shell may have gaps between its marks, so its centre is a mean and needn't be a level. Weight in a distant band can pull a mark far out, and the centre too.", "The shares of the highest filled and the lowest empty state are means over any states that are degenerate with them. Those within 0.3 eV can differ, since a flatter band nearby can outweigh that state.", "The empty d shell of Ca is projected on for the shares, and not for the counts.", "The d shell of Ca is wide enough to take in part of the neighbours' states, so its weight in the filled states can be too high.", "These states are calculated without spin–orbit coupling, which would split Br 4p.", "The remaining notes are on the crystal's structure and ground state.", "The gap of a halide in r²SCAN+rVV10 is typically 25 to 35% too narrow, by our tests."], "caution": "Some of these results are doubtful; see the notes after them.", "values": {"filled_shells": {"K 3p": {"electrons_per_atom": 6.0, "centre_eV": -11.82, "lower_mark_eV": -11.9, "upper_mark_eV": -11.8}, "Zn 3d": {"electrons_per_atom": 10.0, "centre_eV": -5.31, "lower_mark_eV": -5.4, "upper_mark_eV": -4.7}, "Br 4p": {"electrons_per_atom": 5.7, "centre_eV": -1.15, "lower_mark_eV": -2.7, "upper_mark_eV": -0.3}}, "shares_within_0.3_eV_of_the_valence_band_top_percent": {"Br 4p": 97, "Ca 3d": 1, "Zn 3d": 1, "the rest": 1}, "shares_within_0.3_eV_of_the_conduction_band_bottom_percent": {"Br 4p": 13, "Ca 3d": 12, "the rest": 76}, "shares_of_the_highest_filled_state_percent": {"Br 4p": 98, "Zn 3d": 1, "the rest": 1}, "shares_of_the_lowest_empty_state_percent": {"Ca 3d": 10, "Br 4p": 10, "the rest": 80}}, "structure": {"cell": {"a": 9.259, "b": 12.283, "c": 10.034, "beta": 113.21}, "sites": [["K", "4e", 0, 0.3539, 0.25], ["Ca", "4a", 0, 0, 0], ["Zn", "4e", 0, 0.6835, 0.25], ["Br", "4e", 0, 0.0947, 0.25], ["Br", "8f", 0.129, 0.2103, 0.6283], ["Br", "8f", 0.1765, 0.4304, 0.9439]], "relaxed_in": "r²SCAN+rVV10", "starting_structure": "a calculated one from the Alexandria database"}, "ground_state": {"method": "r²SCAN+rVV10", "program": "our DFT code", "energy_above_hull_meV_per_atom": 26, "magnetic_order": "none"}, "notes_on_the_results": {"notes": ["The highest energy at which K 3p holds most of the states is −11.74 eV, and the next band begins 6.30 eV above that.", "The rest of the states lies in shells that aren't named, such as most elements' outer s, or in no orbital, as between the atoms. At the conduction-band bottom it is so large that the named shells are a poor description. Most metals' empty p shells aren't projected on, so their neighbours' counts and shares take in part of that weight."]}, "run_times": {"this_property": ["Our DFT code, r²SCAN+rVV10 single point with density of states, 2 runs (16 atoms, 48 k-points, 384-point k-mesh for the density of states): 51 to 63 s each on 16 vCPUs (Intel Xeon).", "Of these, the runs added for the analysis of the shells (methods run: r²SCAN+rVV10) used 14 vCPU-minutes.", "Of these, the runs added for the analysis of the band edges (methods run: r²SCAN+rVV10) used 17 vCPU-minutes.", "A calculation may also rest on runs that weren't added for it."]}}